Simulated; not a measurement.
{"formula": "CeO2", "space_group": "Fm-3m", "property": "dielectric response", "method": {"name": "r²SCAN perturbation theory, at 0 K", "program": "dft", "known_error": "In our tests against measurements, in r²SCAN, electronic permittivities over 5, in transition metals' compounds, were typically 16% too high (12 crystals), and static ones from 20 to 40 were 16% off (20, mostly measured at room temperature)."}, "notes": ["The indices and the reflectance, at normal incidence, hold well below the gap and above the vibrations, and the polarisability is by Clausius and Mossotti's relation.", "The listed frequencies are harmonic, at Γ and transverse, with each degenerate set given once. Stability away from Γ wasn't calculated.", "The remaining notes are on the crystal's structure and ground state.", "The gap in r²SCAN is typically 20 to 30% too narrow, by our tests."], "values": {"static_permittivity": 28.5, "electronic_permittivity": 6.93, "ionic_permittivity": 21.6, "refractive_index": 2.63, "principal_refractive_indices": [2.633, 2.633, 2.633], "birefringence": 0.0, "reflectance_below_the_gap": 0.202, "electronic_polarisability_Å3_per_formula_unit": 6.37, "static_permittivity_tensor": [[28.5, 0, 0], [0, 28.5, 0], [0, 0, 28.5]], "electronic_permittivity_tensor": [[6.93, 0, 0], [0, 6.93, 0], [0, 0, 6.93]], "born_charges_e": [{"site": "Ce", "mean": 5.73}, {"site": "O", "mean": -2.86}], "infrared_active_frequencies_cm-1": [267], "permittivity_that_each_adds": [21.6], "other_optical_frequencies_cm-1": [435], "highest_polar_longitudinal_frequency_cm-1": 542}, "measured": ["The measured highest Raman-active phonon that isn't an LO mode is 465 cm⁻¹, by Raman spectroscopy (quoted by Wachtel et al., Advanced Materials, 2018).", "The measured static permittivity is 23, at about 94% of the theoretical density, at room temperature, by microwave dielectric resonance, on a polycrystal (Santha et al., Journal of the American Ceramic Society, 2004).", "The measured electronic permittivity is 5.31, by optical transmission and reflection, on a quasi-single crystal (quoted by Zhang et al., Chemistry of Materials, 2022).", "A measured frequency includes anharmonicity, which a harmonic one leaves out, and a mode that the measurement doesn't see can lie higher.", "A static permittivity can change greatly with temperature where a phonon is soft.", "Measured: electronic permittivity 5.31 (fluorite).", "Measured: electronic permittivity 5.31 (single crystal, transmissivity and reflectivity).", "Measured: highest zone-centre phonon 465 cm⁻¹ (fluorite).", "Measured: highest zone-centre phonon 464 cm⁻¹ (cubic fluorite, ceramic, 300 K, Raman scattering).", "Measured: highest zone-centre phonon 462 cm⁻¹ (cubic fluorite, powder, Raman spectroscopy).", "Measured: refractive index 2.33.", "Measured: refractive index 2.2 (cubic, at 5000 nm).", "Measured: refractive index 2.42 (at 589 nm).", "Measured: static permittivity 26 (bulk).", "Measured: zone-centre LO phonon 585 cm⁻¹ (fluorite).", "Measured: zone-centre LO phonon 597 cm⁻¹ (fluorite)."], "structure": {"cell": {"a": 5.438}, "sites": [["Ce", "4a", 0, 0, 0], ["O", "8c", 0.25, 0.25, 0.25]], "relaxed_in": "r²SCAN", "starting_structure": "a measured one from the Crystallography Open Database"}, "ground_state": {"method": "r²SCAN", "program": "dft", "energy_above_hull_meV_per_atom": 0, "magnetic_order": "none"}, "notes_on_the_results": {"notes": ["The ions' part of the static permittivity comes from the vibration at 267 cm⁻¹, whose kinetic energy is 81% O and 19% Ce.", "The lowest optical vibration's kinetic energy is 81% O and 19% Ce, and the highest one's 100% O.", "The structure's symmetry forbids piezoelectricity."]}, "run_times": {"this_property": ["r²SCAN DFPT Γ-point phonons, permittivity and Born charges with their ground state (3 atoms, 7×7×7 k-mesh, 8×8×8 k-mesh for the field's response in a reduced basis): 2.2 min on 4 vCPUs (Intel Xeon)."]}}